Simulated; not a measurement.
{"formula": "C2H6K3O8P", "space_group": "P-1", "property": "surface energy and band edges", "of": {"face": "(1 0 0)", "termination": "H, with half a plane of O at 0.20 Å and K at 0.76 Å beneath it as cut"}, "method": {"name": "r²SCAN+rVV10 on a slab, with HSE06 for the band edges that are marked so", "program": "dft", "known_error": "In our tests on ten faces, ionisation energies were on average 0.4 eV off in HSE06 and 0.8 in r²SCAN, and up to 1.1 and 1.7 too low (MgO), and seven faces' affinities 0.3 and 0.4 eV off on average, and up to 0.9 and 1.2; the surface energy is untested."}, "notes": ["The band edges are the crystal's own, and leave out the face's states in the gap.", "The cut isn't flat, but goes round some atoms.", "The slab is bare and stoichiometric. A learned potential (PET-OMat) chose its cut and starting positions, from which r²SCAN+rVV10 relaxed it, with its middle held. A reconstruction may have been missed.", "The remaining notes are on the crystal's structure and ground state.", "The gap in r²SCAN+rVV10 is typically 20 to 30% too narrow, by our tests."], "caution": "Some of these results are doubtful; see the notes after them.", "values": {"surface_energy_J_per_m2": 0.31, "ionisation_energy_eV": 5.14, "electron_affinity_eV": -0.27, "ionisation_energy_hse06_eV": 5.93, "electron_affinity_hse06_eV": -0.73, "filled_surface_states_above_valence_top_eV": 0.23, "tensile_surface_stress_averaged_over_directions_N_per_m": 0.3, "outer_atoms_move_out_from_slab_middle_A": {"H": -0.02}}, "structure": {"cell": {"a": 7.179, "b": 7.369, "c": 9.238, "alpha": 86.38, "beta": 79.73, "gamma": 81.03}, "sites": [["K", "2i", 0.0545, 0.1338, 0.1643], ["K", "2i", 0.2937, 0.4645, 0.7727], ["K", "2i", 0.4179, 0.9995, 0.794], ["H", "2i", 0.0565, 0.8789, 0.4227], ["H", "2i", 0.1119, 0.6383, 0.4291], ["H", "2i", 0.227, 0.3333, 0.325], ["H", "2i", 0.3093, 0.3494, 0.0725], ["H", "2i", 0.3467, 0.2299, 0.4411], ["H", "2i", 0.4735, 0.7219, 0.9885], ["C", "2i", 0.1734, 0.7653, 0.3967], ["C", "2i", 0.3234, 0.7744, 0.4926], ["P", "2i", 0.1282, 0.6881, 0.1341], ["O", "2i", 0.0673, 0.1957, 0.8472], ["O", "2i", 0.1205, 0.4867, 0.1806], ["O", "2i", 0.2475, 0.7164, 0.983], ["O", "2i", 0.2519, 0.768, 0.2436], ["O", "2i", 0.2593, 0.7916, 0.6275], ["O", "2i", 0.2658, 0.2127, 0.3689], ["O", "2i", 0.3941, 0.2532, 0.0132], ["O", "2i", 0.4973, 0.7589, 0.4339]], "relaxed_in": "r²SCAN+rVV10", "starting_structure": "a measured one from the Crystallography Open Database", "slab": {"atoms": 120, "thickness_A": 21.0, "surface_cell": {"a": 7.37, "b": 9.24, "gamma": 86.4}}}, "ground_state": {"method": "r²SCAN+rVV10", "program": "dft", "energy_above_hull_meV_per_atom": 66, "magnetic_order": "none"}, "notes_on_the_results": {"notes": ["Relaxing moves H atoms by up to 2.8 Å, so the values are of a face that has rearranged, and may no longer end as it was cut.", "The slab's lowest empty level lies 0.6 eV below the crystal's conduction band. It isn't counted as a state of the face, since it is bound by under 0.7 eV, if at all, and so probably spreads into the vacuum.", "The cut breaks 14.7 K–O (2.68 to 3.09 Å) bonds per nm², besides 2.9 K–O (3.42 Å) contacts and 5.9 H···O (1.64 to 1.76 Å) hydrogen bonds, for the two new faces together.", "Another cut of this face gives 0.4 J/m²."]}, "run_times": {"this_property": ["The learned potential PET-OMat, first guess at the structure, which DFT may not use (40 atoms): 16 s on 4 vCPUs (AMD EPYC).", "The learned potential PET-OMat, screening and relaxations of candidate slabs, 4 runs: from 4.3 min (at most 128 atoms, 1 face) to 33 min (at most 128 atoms, 12 faces) on 16 vCPUs (AMD EPYC), summing to 56 min.", "r²SCAN+rVV10 relaxation in a fixed cell, 12 runs (cell with vacuum): from 55 s (80 atoms, 6 k-points, 11 steps) to 2.8 min (200 atoms, 4 k-points, 11 steps) on 16 vCPUs, summing to 19 min.", "r²SCAN+rVV10 single point, 20 runs: from 9 s (40 atoms, 36 k-points) to 71 s (200 atoms, 6 k-points, cell with vacuum) on 16 vCPUs (AMD EPYC), summing to 11 min.", "r²SCAN+rVV10 single point with band energies, 8 runs: from 7 s (40 atoms, 12 k-points, bands at 1 k-point) to 3.0 min (200 atoms, 6 k-points, bands at 14 k-points, cell with vacuum) on 16 vCPUs (AMD EPYC), summing to 11 min.", "HSE06 single point with band energies (40 atoms, 12 k-points, bands at 1 k-point): 19 s on 16 vCPUs (AMD EPYC).", "HSE06 single point, 5 runs (4 k-points, cell with vacuum): from 63 s (80 atoms) to 3.3 min (120 atoms) on 16 vCPUs (AMD EPYC), summing to 7.8 min.", "Together these used 28 vCPU-hours.", "These runs were for 6 cuts of its faces together."]}}